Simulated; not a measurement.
{"formula": "GaMo4Te4Se4", "space_group": "F-43m", "property": "surface energy and band edges", "of": {"face": "(1 1 1)", "terminations": ["Mo, with 3 Se at 0.93 Å beneath it as cut", "Ga, with Se at 0.68 Å beneath it as cut"]}, "method": {"name": "r²SCAN on a slab, with HSE06 for the band edges that are marked so", "program": "dft", "known_error": "Magnets with a gap are untested, and on ten faces of other crystals ionisation energies were on average 0.8 eV too low in r²SCAN and 0.4 eV off in HSE06, and up to 1.7 and 1.1 too low."}, "notes": ["The slab was started in the crystal's magnetic order, and no other was tried at the face.", "The band edges given are the crystal's own.", "The surface stress is rough: in our test on one face of a metal, it went from 0.8 to 1.9 N/m with the mesh and the thickness.", "The cut breaks 6.0 Mo–Te (2.93 to 2.97 Å) and 2.0 Ga–Te (2.56 Å) bonds per nm², for the two new faces together.", "The slab's two sides differ, so its energy and stress are their means, and any pair of numbers is in the order of the terminations.", "The slab's atoms weren't shaken in DFT, so any distortion that orders the orbitals at the face may have been missed. In our tests with a U on six faces whose ions have a choice of orbitals, shaking lowered two surface energies, by 12 and 23%.", "The slab is bare and stoichiometric. A learned potential (PET-OMat) chose its cut and starting positions, from which r²SCAN relaxed it, with its middle held. A reconstruction may have been missed.", "The values leave out spin–orbit coupling.", "The remaining notes are on the crystal's structure and ground state.", "r²SCAN can choose the wrong magnetic order, or give one to a crystal that really has none."], "caution": "Some of these results are doubtful; see the notes after them.", "structure": {"cell": {"a": 10.74}, "sites": [["Ga", "4a", 0, 0, 0], ["Mo", "16e", 0.405, 0.405, 0.405], ["Te", "16e", 0.1372, 0.1372, 0.1372], ["Se", "16e", 0.6304, 0.6304, 0.6304]], "relaxed_in": "r²SCAN", "starting_structure": "a calculated one from the Materials Project", "slab": {"atoms": 39, "thickness_A": 18.5, "surface_cell": {"a": 7.6, "b": 7.6, "gamma": 119.6}}}, "values": {"mean_surface_energy_J_per_m2": 0.61, "ionisation_energy_eV": [3.88, 5.45], "electron_affinity_eV": [3.54, 5.11], "ionisation_energy_hse06_eV": [3.86, 5.87], "electron_affinity_hse06_eV": [3.01, 5.02], "work_function_eV": [3.69, 5.26], "mean_tensile_surface_stress_averaged_over_directions_N_per_m": 0.2, "outer_atoms_move_out_from_slab_middle_A": [{"Mo": -0.29}, {"Ga": -1.03}]}, "ground_state": {"method": "r²SCAN", "program": "dft", "energy_above_hull_meV_per_atom": 0, "magnetic_order": "ferromagnetic", "kind_of_order_is_decided_in_this_method": false}, "notes_on_the_results": {"notes": ["Relaxing moves Ga atoms by up to 1.0 Å, so the values are of a face that has rearranged, and may no longer end as it was cut.", "The slab has no gap. That may be because its faces have states of their own or charge passes between them, but also because its d or f electrons have filled other orbitals than in the crystal, so all its values are doubtful.", "HSE06 was run on a mesh that is coarse for a slab with no gap, so its band edges are less sure.", "The remaining notes are on the crystal's structure and ground state.", "The magnetic order is undecided, since the lowest states are too close to rank with confidence.", "A distortion to a lower symmetry strains the crystal by up to 0.9% and shifts atoms by up to 0.05 Å, which is averaged out in the structure that is given.", "In r²SCAN, a gap as narrow as this crystal's is often half the real one, or less."]}, "run_times": {"this_property": ["The learned potential PET-OMat, first guess at the structure, which DFT may not use (13 atoms): 26 s on 4 vCPUs (AMD EPYC).", "The learned potential PET-OMat, screening and relaxations of candidate slabs, 3 runs (at most 96 atoms): from 2.1 min (1 face) to 6.2 min (8 faces) on 16 vCPUs (AMD EPYC), summing to 11 min.", "r²SCAN relaxation in a fixed cell (26 atoms, 9 k-points, spin-polarised, cell with vacuum, 7 steps): 6 s on one H100 GPU.", "r²SCAN single point, 18 runs (spin-polarised): from 24 s (26 atoms, 9 k-points, cell with vacuum) to 13 min (78 atoms, 12 k-points, cell with vacuum) on 16 vCPUs (AMD EPYC), summing to 63 min.", "r²SCAN single point, 2 runs (13 atoms, spin-polarised): 68 s (112 k-points) and 69 s (96 k-points) on 4 vCPUs (AMD EPYC).", "r²SCAN single point, 2 runs (78 atoms, 40 k-points, spin-polarised, cell with vacuum): 21 to 45 min each on 32 vCPUs (Intel Xeon).", "r²SCAN relaxation in a fixed cell, 6 runs (spin-polarised, cell with vacuum): from 77 s (26 atoms, 9 k-points, 9 steps) to 10 min (78 atoms, 6 k-points, 12 steps) on 16 vCPUs (AMD EPYC), summing to 22 min.", "r²SCAN relaxation in a fixed cell (78 atoms, 15 k-points, spin-polarised, cell with vacuum, 5 steps): 4.8 min on 32 vCPUs (AMD EPYC).", "r²SCAN single point with band energies, 2 runs (spin-polarised, cell with vacuum): 1.9 min (39 atoms, 16 k-points, bands at 13 k-points) and 17 min (78 atoms, 40 k-points, bands at 17 k-points) on 16 vCPUs (AMD EPYC).", "r²SCAN single point with band energies, 2 runs (13 atoms, bands at 1 k-point, spin-polarised): 22 s (3×3×3 k-mesh) and 41 s (4×4×4 k-mesh) on 4 vCPUs (AMD EPYC).", "HSE06 single point with band energies, 2 runs (13 atoms, 3×3×3 k-mesh, bands at 2 k-points, spin-polarised): 71 to 82 s each on 16 vCPUs (AMD EPYC).", "PBEsol+U single point, 2 runs (13 atoms, 2×2×2 k-mesh, spin-polarised): 7 s each on 4 vCPUs.", "PBEsol+U search for the lowest filling of the orbitals (13 atoms, 2×2×2 k-mesh, spin-polarised, light settings): 5.9 min on 4 vCPUs (AMD EPYC).", "HSE06 single point, 3 runs (spin-polarised, cell with vacuum): from 2.8 min (26 atoms, 9 k-points) to 15 min (52 atoms, 6 k-points) on 16 vCPUs (AMD EPYC), summing to 21 min.", "Together these used 75 vCPU-hours and 6 s of an H100.", "These runs were for 4 cuts of its faces together."]}}